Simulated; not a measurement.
{"formula": "Cu6GeWS8", "space_group": "P6_3mc", "property": "lattice thermal conductivity", "of": {"temperature_K": 600}, "method": {"name": "the phonons' Boltzmann equation with three-phonon, four-phonon and isotope scattering, and wave-like tunnelling between branches, on forces from r²SCAN", "program": "The DFT code, phono3py 4.13 and FourPhonon 1.3, with our own scripts for the force constants", "known_error": "In our test of r²SCAN near 300 K on 7 crystals with such strongly damped phonons, it was typically a factor of 1.4 from the measured value, and mostly too low."}, "notes": ["The conductivity is a mean over directions, for the perfect lattice as it is at 0 K, whether or not that survives to this temperature.", "The force constants were fitted to the forces in 46 randomly displaced supercells, with Born charges found by perturbation theory with r²SCAN.", "The strongest bonds set the cubic forces' share, which says little of a loosely held atom.", "The carriers' medians are weighted by the heat that each mode carries, and that of the free path needn't be the product of the other two. These medians follow whichever modes still carry the heat, so more scattering can raise them.", "Branches are counted from the lowest at each wavevector.", "The phonons' mesh has 147 wavevectors, and a listed mode's share of the heat is that of all its equivalent wavevectors together. The modes nearest Γ also stand for the longer waves that the mesh misses, so their shares, and those of the lowest frequencies, depend on the mesh. The four-phonon rates are sampled at random, so the lifetime and share of a mode that is scattered mostly that way can be far off.", "Tunnelling between branches is in the conductivity, and is left out of the shares of the heat and of the medians.", "An element's sites are numbered in the order in which the structure lists them.", "Wavevectors q are in the reciprocal axes of the conventional cell.", "The values leave out spin–orbit coupling.", "The remaining notes are on the crystal's structure and ground state.", "r²SCAN puts Cu's and Ag's filled d levels too high, so such a compound's gap is typically 0.6 to 1.1 eV too narrow, and can close."], "caution": "Some of these results are doubtful; see the notes after them.", "structure": {"cell": {"a": 7.516, "c": 12.354}, "sites": [["Cu", "6c", 0.1615, 0.8385, 0], ["Cu", "6c", 0.4968, 0.5032, 0.2487], ["Ge", "2a", 0, 0, 0.2471], ["W", "2b", "1/3", "2/3", 0.8762], ["S", "2a", 0, 0, 0.429], ["S", "2b", "1/3", "2/3", 0.6938], ["S", "6c", 0.164, 0.836, 0.1851], ["S", "6c", 0.4969, 0.5031, 0.9363]], "relaxed_in": "r²SCAN", "starting_structure": "a measured one from the Crystallography Open Database"}, "values": {"conductivity_W_per_m_K": 2.7, "conductivity_by_axis_W_per_m_K": {"a": 2.9, "b": 2.9, "c": 2.3}, "isotopically_pure_conductivity_W_per_m_K": 2.7, "conductivity_in_100_nm_grains_W_per_m_K": 1.6, "conductivity_by_axis_within_one_100_nm_grain_W_per_m_K": {"a": 1.6, "b": 1.6, "c": 1.4}, "frequency_below_which_heat_is_carried_in_100_nm_grains_cm-1": {"50%": 40, "90%": 59}, "percent_of_heat_by_the_lowest_three_branches_in_100_nm_grains": 68, "lattice_thermal_diffusivity_mm2_per_s": 1.3, "isochoric_heat_capacity_MJ_per_m3_K": 2.13, "heat_carriers": {"median_free_path_nm": 72, "median_speed_km_per_s": 2.2, "median_lifetime_ps": 30, "percent_of_heat_capacity_that_carries_half_the_heat": 0.44}, "frequency_below_which_heat_is_carried_cm-1": {"50%": 32, "90%": 52}, "percent_of_heat_by_frequency_cm-1": {"0 to 20": 21, "20 to 30": 18, "30 to 40": 24, "40 to 50": 24, "50 to 60": 8, "60 to 70": 2, "over 70": 3}, "percent_of_heat_by_branch": {"1": 31, "2": 31, "3": 14, "4": 7, "5": 13, "6": 0, "7 to 96": 4}, "modes_that_carry_the_most_heat": [{"branch": 3, "at": "q = (1/7, 0, 0)", "equivalent_wavevectors": 6, "frequency_cm-1": 32, "speed_km_per_s": 4.1, "lifetime_ps": 34, "percent_of_heat": 9.7}, {"branch": 1, "at": "q = (1/7, 0, 0)", "equivalent_wavevectors": 6, "frequency_cm-1": 17, "speed_km_per_s": 2.3, "lifetime_ps": 100, "percent_of_heat": 9.2}, {"branch": 2, "at": "q = (1/7, 0, 0)", "equivalent_wavevectors": 6, "frequency_cm-1": 17, "speed_km_per_s": 2.2, "lifetime_ps": 110, "percent_of_heat": 8.9}, {"branch": 2, "at": "q = (1/7, 0, 1/3)", "equivalent_wavevectors": 12, "frequency_cm-1": 29, "speed_km_per_s": 2.3, "lifetime_ps": 36, "percent_of_heat": 7.3}, {"branch": 5, "at": "q = (1/7, 0, 1/3)", "equivalent_wavevectors": 12, "frequency_cm-1": 49, "speed_km_per_s": 3.3, "lifetime_ps": 17, "percent_of_heat": 7.0}, {"branch": 1, "at": "q = (1/7, 0, 1/3)", "equivalent_wavevectors": 12, "frequency_cm-1": 26, "speed_km_per_s": 2.0, "lifetime_ps": 38, "percent_of_heat": 5.8}, {"branch": 1, "at": "q = (1/7, 1/7, 1/3)", "equivalent_wavevectors": 12, "frequency_cm-1": 35, "speed_km_per_s": 2.0, "lifetime_ps": 29, "percent_of_heat": 3.3}, {"branch": 1, "at": "q = (1/7, 1/7, 0)", "equivalent_wavevectors": 6, "frequency_cm-1": 29, "speed_km_per_s": 2.2, "lifetime_ps": 44, "percent_of_heat": 3.1}], "heat_capacity_weighted_anharmonic_linewidth_percent_of_frequency": 6.3, "that_linewidth_without_four_phonon_scattering_percent": 3.6, "cubic_forces_at_classical_thermal_displacements_percent_of_harmonic": 28, "four_phonon_percent_of_heat_carrying_phonons_scattering": 19, "tunnelling_percent_of_conductivity": 7}, "ground_state": {"method": "r²SCAN", "program": "dft", "energy_above_hull_meV_per_atom": 0, "magnetic_order": "none"}, "notes_on_the_results": {"notes": ["The conductivity would be 23% higher without four-phonon scattering, and unchanged in the relaxation-time approximation.", "Our own correction for the longest sound waves, which phono3py's mesh samples poorly, gives 20% of the conductivity.", "The grains' walls are taken to scatter every phonon. The conductivity in grains includes 0.18 W/(m K) of tunnelling, which was calculated again with the walls' scattering added to the modes' widths. The values by axis within one grain include tunnelling.", "Tunnelling isn't calculated again for the mean values without four-phonon scattering and with one isotope of each element, but is held at 0.18 W/(m K).", "By the fitted force constants, the lowest optical mode at Γ is 40 cm⁻¹, moving the atoms mostly perpendicular to c, with 47% of its kinetic energy on Cu (32% on Cu2 and 14% on Cu1), 25% on S and 24% on W; and the lowest mode of the waves that double the cell, at A, is 28 cm⁻¹, moving the atoms mostly perpendicular to c, with 44% of its kinetic energy on Cu (24% on Cu2 and 20% on Cu1), 27% on S (10% on S4) and 22% on W. Under 40 cm⁻¹ the fit can be off by tens of cm⁻¹, and can hide a weak instability. A mode can be low because its atoms are heavy, so these shares needn't show which atom is held most loosely.", "At 600 K its phonons are strongly damped. Heat then also shifts their frequencies, which is left out, and can change the value by a third or more.", "A separate calculation of its harmonic spectrum, by frozen waves, found no imaginary mode at its own wavevectors."]}, "run_times": {"this_property": ["Drawing of randomly displaced supercells: 2 s on 4 vCPUs (AMD EPYC).", "r²SCAN single point, 50 runs: from 21 s (128 atoms, 3 k-points) to 98 s (160 atoms, 2×2×2 k-mesh) on 16 vCPUs (AMD EPYC), summing to 39 min.", "r²SCAN DFPT permittivity and Born charges with their ground state (32 atoms, 48 k-points, further k-points of its own for the field's response): 2.1 min on 16 vCPUs (AMD EPYC).", "phono3py and FourPhonon, phonon Boltzmann transport with three-phonon scattering and randomly sampled four-phonon processes, after a fit of force constants to given forces (32 atoms, 147 three-phonon q-points): 4.9 min on 16 vCPUs (AMD EPYC).", "Together these used 12 vCPU-hours."]}}